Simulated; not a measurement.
{"formula": "AgI3O8", "space_group": "Pnc2", "property": "point defect", "of": {"defect": "Cl on O's site", "site": ["O", "4c", 0.079, 0.2454, 0.4124]}, "method": {"name": "HSE06 supercell at one k-point, with the atoms held where r²SCAN left them after a search in PBEsol, and corrected for its size", "program": "VASP 6.6.1, with our DFT code for the band gap and the permittivities, and pydefect 0.10.1 for the correction"}, "notes": ["Only the nearest neighbours are listed, so longer bonds may be left out.", "The remaining notes are on the crystal's structure and ground state.", "r²SCAN puts Cu's and Ag's filled d levels too high, so such a compound's gap is typically 0.8 to 1.5 eV too narrow, and can close.", "With spin–orbit coupling a gap in r²SCAN is usually too narrow, so it needn't be nearer the real one than the gap without."], "caution": "Some of these results are doubtful; see the notes after them.", "values": {"host_band_gap_eV": 3.73, "stable_charges": [1, -1], "transition_levels": [{"charges": "+1/-1", "above_valence_band_eV": 1.95, "below_conduction_band_eV": 1.78}]}, "structure": {"cell": {"a": 8.19, "b": 8.168, "c": 11.74}, "sites": [["Ag", "2a", 0, 0, 0], ["Ag", "2b", 0.5, 0, 0.028], ["I", "2a", 0, 0, 0.5731], ["I", "2b", 0.5, 0, 0.4507], ["I", "4c", 0.2542, 0.2192, 0.8221], ["I", "4c", 0.2717, 0.7445, 0.705], ["O", "4c", 0.0526, 0.1655, 0.67], ["O", "4c", 0.079, 0.2454, 0.4124], ["O", "4c", 0.2348, 0.5689, 0.6152], ["O", "4c", 0.2336, 0.5903, 0.0877], ["O", "4c", 0.2755, 0.0031, 0.8461], ["O", "4c", 0.3331, 0.5445, 0.8531], ["O", "4c", 0.4188, 0.2387, 0.4379], ["O", "4c", 0.4876, 0.7382, 0.1822]], "relaxed_in": "r²SCAN", "starting_structure": "a measured one from the Crystallography Open Database"}, "ground_state": {"method": "r²SCAN", "program": "our DFT code", "energy_above_hull_meV_per_atom": 0, "magnetic_order": "none"}, "notes_on_the_results": {"notes": ["Charges from +1 to −1 were calculated, in a supercell of 96 atoms whose images lie 11.6 Å apart. There, at one mean-value k-point, away from Γ, VASP relaxed twelve defect structures with PBEsol, and then, with r²SCAN, the best at each charge that the defect held. A relaxation stops, often at its first step in the second functional, once it is predicted to gain under 4 meV more in the first or 8 meV in the second, and that gain is counted. One that runs out of steps may have up to 50 meV left. The size correction (after Kumagai and Oba) uses a static permittivity of 8 to 22 by axis. Of three sites it is on the one that is lowest at a charge of +1, by 0.58 and 0.67 eV in PBEsol. Its other charges were started only there, and on another site its levels may differ. Of the eight sites that O has, only three were calculated.", "VASP then ran HSE06 on three of the defect's structures and on the perfect cell, with the atoms held. Those are the states that were stable in r²SCAN or might become so, and the hybrid hasn't tested any other charge. The valence-band top is the perfect cell's highest level, moved by r²SCAN's step from its k-point to the true top, and the gap of 3.7 eV is HSE06's by our DFT code. These values leave out spin–orbit coupling, which narrows the ground state's gap by 0.22 eV.", "As the Fermi level rises through the gap, the defect's charge goes from +1 to −1. (+1/−1) lies 1.95 eV above the valence-band top and 1.78 eV below the conduction-band bottom. It takes more than one electron at once (negative U), and there the charge 0 lies 0.26 eV higher.", "Counting from the valence-band top, the study from r²SCAN's energies, in the same gap, has (+1/−1) at 1.94 eV.", "At a charge of +1, it has 1 I at 2.52 Å, 1 Ag at 2.62 Å and 1 O at 3.03 Å, where O had 1 I at 1.81 Å, 1 Ag at 2.41 Å and 1 O at 2.95 Å, and lies 0.3 Å off the site. At a charge of −1, it has 1 Ag at 2.48 Å and 1 I at 2.69 Å, where O had 2 I at 1.81 to 2.83 Å and 1 Ag at 2.41 Å (of which 1 I is now 3.21 Å away), and lies 0.7 Å off the site, and 2 O atoms have moved 0.9 Å away from the defect's site.", "HSE06 often makes so wide a gap too narrow, by a few tenths of an eV or, in the widest, by over 2 eV, so levels may lie further from one edge or both than is given, and one just inside the true gap may be missed.", "The remaining notes are on the crystal's structure and ground state.", "The ground state's band edges weren't searched for again with spin–orbit coupling, so its gap with that may be too wide."], "on_the_method": {"known_error": "Twenty donors' levels were 0.13 eV from measured ones on average, but the eight deeper than 0.1 eV were 0.3 off and the worst 1.2."}}, "run_times": {"this_property": ["Our DFT code, r²SCAN single point (48 atoms, 18 k-points): 40 s on 4 vCPUs (AMD EPYC).", "Our DFT code, HSE06 single point with band energies (48 atoms, 18 k-points, bands at 2 k-points): 9.1 min on 32 vCPUs (AMD EPYC).", "Our DFT code, r²SCAN single point with band energies (48 atoms, 24 k-points, bands at 4 k-points): 23 s on 16 vCPUs (AMD EPYC).", "Our DFT code, r²SCAN DFPT Γ-point phonons, permittivity and Born charges with their ground state (48 atoms, 24 k-points, further k-points of its own for the field's response): 8.5 min on 16 vCPUs (AMD EPYC).", "pydefect, finite-size charge corrections, 13 runs: 2 to 3 s each on 4 vCPUs (AMD EPYC), summing to 34 s.", "Its runs, timed or not, include those on the perfect crystal, and the semilocal search for the defect's structures."]}}